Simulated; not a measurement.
{"formula": "MnGa3", "space_group": "P4_2/mnm", "property": "surface energy and work function", "of": {"face": "(1 1 1)", "termination": "half a plane of Ga, with Ga at 0.25 Å beneath it as cut"}, "method": {"name": "r²SCAN on a slab", "program": "dft", "known_error": "In our r²SCAN tests on four faces of Fe and Ni, work functions were 0.25 to 1.0 eV too low, and Fe's mean surface energy matched measurement; other magnets' are untested."}, "notes": ["The slab was started in the crystal's magnetic order, and no other was tried at the face.", "The surface stress is rough: in our test on one face of a metal, it went from 0.8 to 1.9 N/m with the mesh and the thickness.", "The moments are sizes, for each element's outermost atoms, however deep those lie. Each is within a sphere whose radius is about 0.4 of its atom's shortest bond, so a change in that bond at the face changes the value by that alone.", "The cut leaves half of one plane on each side, and a face that ends in a whole plane can have very different values.", "The cut breaks 19.5 Ga–Ga (2.86 to 2.92 Å), 14.0 Mn–Ga (2.41 to 2.52 Å) and 1.4 Mn–Mn (2.53 Å) bonds per nm², for the two new faces together.", "The slab is bare and stoichiometric. A learned potential (PET-OMat) chose its cut and starting positions, from which r²SCAN relaxed it. A reconstruction may have been missed, and no other thickness was tried.", "The remaining notes are on the crystal's structure and ground state.", "r²SCAN can give a metal moments that are too large, or that the real one lacks, and can choose the wrong order."], "caution": "The crystal's structure or ground state is in some doubt; see the notes after the results.", "structure": {"cell": {"a": 6.276, "c": 6.739}, "sites": [["Mn", "4f", 0.1427, 0.1427, 0], ["Ga", "4c", 0, 0.5, 0], ["Ga", "8j", 0.3368, 0.3368, 0.2579]], "relaxed_in": "r²SCAN", "starting_structure": "a calculated one, made by putting other elements into a structure from the Materials Project or the Crystallography Open Database and relaxing it with the learned potential PET-OMat", "slab": {"atoms": 48, "thickness_A": 11.1, "surface_cell": {"a": 8.88, "b": 9.21, "gamma": 61.2}}}, "values": {"surface_energy_J_per_m2": 1.12, "work_function_eV": 4.18, "tensile_surface_stress_averaged_over_directions_N_per_m": 0.4, "outer_atoms_move_out_from_slab_middle_A": {"Ga": -0.08}, "moment_within_spheres_of_topmost_atoms_μB": {"Mn": 3.21}, "their_moment_within_spheres_in_the_crystal_μB": {"Mn": 2.08}}, "ground_state": {"method": "r²SCAN", "program": "dft", "energy_above_hull_meV_per_atom": 66, "magnetic_order": "antiferromagnetic"}, "notes_on_the_results": {"notes": ["Another cut of this face gives 1.06 J/m², as the mean of its two sides.", "The remaining notes are on the crystal's structure and ground state.", "Learned potentials relaxed some other structures of this formula and put them higher, and DFT didn't calculate them, so one may still be lower."]}, "run_times": {"this_property": ["The learned potential PET-OMat, first guess at the structure, which DFT may not use (16 atoms): 10 s on 4 vCPUs (AMD EPYC).", "The learned potential PET-OMat, screening and relaxations of candidate slabs, 3 runs (at most 96 atoms): from 47 s (1 face) to 6.6 min (13 faces) on 16 vCPUs, summing to 8.9 min.", "r²SCAN relaxation in a fixed cell, 5 runs (spin-polarised, cell with vacuum): from 3.6 min (32 atoms, 36 k-points, 10 steps) to 15 min (64 atoms, 16 k-points, 21 steps) on 16 vCPUs (AMD EPYC), summing to 34 min.", "r²SCAN single point, 9 runs (spin-polarised): from 48 s (16 atoms, 810 k-points) to 4.7 min (64 atoms, 36 k-points, cell with vacuum) on 16 vCPUs (AMD EPYC), summing to 23 min.", "Together these used 17 vCPU-hours.", "These runs were for 5 cuts of its faces together."]}}